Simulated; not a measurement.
{"formula": "Rh3Pd", "space_group": "P4/mmm", "property": "Bader charges", "method": {"name": "r²SCAN, with Bader's analysis of the density", "program": "our DFT code", "known_error": "In our tests on over 100 crystals, our DFT code's and VASP's mean charges of an element differed by 0.01 e in the median, and by about 0.3 e at most, in perchlorates, where our DFT code's match a calculation with all the electrons."}, "notes": ["A Bader charge is not an oxidation state: in a salt it's usually smaller, and in an alloy it also counts how the atoms share the space.", "Our own script averages the atoms' charges, and gives any maximum of the density on a bond between two like atoms of a non-metal or metalloid to those atoms.", "Electrons between the atoms, as in an electride, count as an atom's unless the density has a maximum there."], "values": {"mean_charges_e": {"Rh": 0.03, "Pd": -0.08}, "mean_basin_volumes_Å3": {"Rh": 13.9, "Pd": 14.4}}, "structure": {"cell": {"a": 2.704, "c": 7.672}, "sites": [["Rh", "1a", 0, 0, 0], ["Rh", "2h", 0.5, 0.5, 0.2412], ["Pd", "1b", 0, 0, 0.5]], "relaxed_in": "r²SCAN", "starting_structure": "a calculated one from the Alexandria database"}, "ground_state": {"method": "r²SCAN", "program": "our DFT code", "energy_above_hull_meV_per_atom": 50, "magnetic_order": "none"}, "run_times": {"this_property": ["Our DFT code, r²SCAN single point with Bader charges (4 atoms, 3,468 k-points): 13 s on 4 vCPUs (AMD EPYC)."]}}